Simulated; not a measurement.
{"formula": "V6PdPt", "space_group": "Pm-3", "property": "orbital make-up of the electronic states", "method": {"name": "r²SCAN, with Löwdin's projections of the states", "program": "our DFT code", "known_error": "In our tests on 61 crystals, our DFT code and VASP agreed within 0.05 eV on a centre and 1 point on a share nine times in ten, but another choice of orbitals often changes a share by 10 to 60% of itself, and typically moves a centre by 0.1 eV, or by 0.3 for an early metal's d and 0.7 for a metal's p."}, "notes": ["Our DFT code projects the states on free atoms' orbitals, made orthogonal by Löwdin's method, and our own script averages over energy, so counts and shares are approximate.", "A shell's centre is the mean energy of the middle 80% of its filled states, over all its element's atoms, and its marks are the means around their 10% and 90% points. Its count includes its share of the bonds, so a formally empty shell has one too.", "Energies are from the Fermi level, and states are counted down to −12 eV, or −17 for V 3d. A shell may have gaps between its marks, so its centre is a mean and needn't be a level. Weight in a distant band can pull a mark far out, and the centre too.", "Densities of states are of both spins, and are converged to about 5%, except beside narrow peaks and in dips. Those at the Fermi level are averaged over about 0.1 eV, so beside a steep edge they take in its tail.", "The rest of the states lies in shells that aren't named, such as most elements' outer s, or in no orbital, as between the atoms. Most metals' empty p shells aren't projected on, so their neighbours' counts and shares take in part of that weight.", "These states are calculated without spin–orbit coupling, which would split Pt 5d.", "The remaining notes are on the crystal's structure and ground state.", "r²SCAN can give a metal moments that are too large, or that the real one lacks, and can choose the wrong order."], "values": {"filled_shells": {"V 3d": {"electrons_per_atom": 3.9, "centre_eV": -1.72, "lower_mark_eV": -4.6, "upper_mark_eV": -0.4}, "Pd 4d": {"electrons_per_atom": 9.1, "centre_eV": -4.45, "lower_mark_eV": -5.2, "upper_mark_eV": -2.8}, "Pt 5d": {"electrons_per_atom": 8.8, "centre_eV": -4.82, "lower_mark_eV": -5.4, "upper_mark_eV": -2.9}}, "states_at_the_fermi_level_per_eV_per_atom": 0.98, "mean_states_per_eV_per_atom_in_ranges_from_the_fermi_level": {"−1.5 to 0 eV": 1.2, "−0.3 to 0 eV": 0.91, "0 to 0.3 eV": 1.01, "0 to 1.5 eV": 1.04}, "shares_at_the_fermi_level_percent": {"V 3d": 82, "Pd 4d": 5, "Pt 5d": 4, "the rest": 9}, "states_at_the_fermi_level_per_eV_per_atom_of_its_element": {"V 3d": 1.06, "Pd 4d": 0.41, "Pt 5d": 0.33}}, "structure": {"cell": {"a": 4.796}, "sites": [["V", "6f", 0.2507, 0, 0.5], ["Pd", "1a", 0, 0, 0], ["Pt", "1b", 0.5, 0.5, 0.5]], "relaxed_in": "r²SCAN", "starting_structure": "a calculated one from the Open Quantum Materials Database"}, "ground_state": {"method": "r²SCAN", "program": "our DFT code", "energy_above_hull_meV_per_atom": 27, "magnetic_order": "antiferromagnetic"}, "notes_on_the_results": {"notes": ["Within 1.5 eV of the Fermi level the density of states, per eV and atom and averaged over about 0.1 eV, is highest (2.20) at the lower end of that range. Within 1.5 eV of the Fermi level it is lowest (0.58) at +1.15 eV."]}, "run_times": {"this_property": ["Our DFT code, r²SCAN single point with density of states (8 atoms, 8×8×8 k-mesh, 14×14×14 k-mesh for the density of states, spin-polarised): 3.3 min on 16 vCPUs (AMD EPYC)."]}}